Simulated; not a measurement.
{"formula": "Li2UCl6", "space_group": "P-31c", "property": "effective masses", "method": {"name": "r²SCAN+rVV10 without spin–orbit coupling or phonons, as the bare bands' conductivity masses, averaged over each edge's carriers at 300 K", "program": "The DFT code and BoltzTraP2 26.3.1"}, "notes": ["A carrier's mass is the harmonic mean over directions.", "The distance to the next band is the least at one k-point, among the states within 0.1 eV of the edge.", "A density-of-states mass is that of one band with both spins which would hold as many carriers.", "Spin–orbit coupling splits a degenerate valence top, and can make the holes' density-of-states mass lighter.", "The moments are held in their order, which a real crystal may have lost at 300 K. Another order, even of nearly the same energy, can halve or double a heavy mass.", "Values are capped at 50 mₑ. A heavier mass is only rough, and the interpolation's noise can make it far too light.", "In reality an actinide's 5f bands are much changed by spin–orbit coupling and by correlation, which are left out, so the figures for any edge that is made of them are only a rough guide.", "Coordinates of k are in the reciprocal axes of the conventional cell.", "The remaining notes are on the crystal's structure and ground state.", "A partly filled 5f shell has several states in r²SCAN, and a calculation can end in one that is up to 0.1 eV per atom above the lowest, with another gap and another ranking of the magnetic orders. In our tests against measurement, r²SCAN bound uranium's fluorides and chlorides too strongly, by 0.06 to 0.24 eV per atom, and most at its highest valences.", "The ground state's moments on uranium are the spins alone, without the orbital moments that spin–orbit coupling brings. The real moments on uranium, and their order, may be quite different, or they may vanish.", "r²SCAN puts the filled 5f levels of uranium too high and the empty ones too low, so the real gap may be much wider than r²SCAN's, as it was by 1.5 to 2 eV in our tests of three dioxides.", "The ground state's two gaps alone don't show whether spin–orbit coupling has inverted the bands.", "With spin–orbit coupling a gap in r²SCAN+rVV10 is usually too narrow, unless the bands are inverted, so it needn't be nearer the real one than the gap without.", "r²SCAN+rVV10 can choose the wrong magnetic order, or give one to a crystal that really has none."], "caution": "Some of these results are doubtful; see the notes after them.", "structure": {"cell": {"a": 6.506, "c": 11.765}, "sites": [["Li", "2a", 0, 0, 0.25], ["Li", "2c", "1/3", "2/3", 0.25], ["U", "2d", "2/3", "1/3", 0.25], ["Cl", "12i", 0.0062, 0.3334, 0.129]], "relaxed_in": "r²SCAN+rVV10", "starting_structure": "a guess, made by putting other elements into another crystal's structure, and relaxing or resizing it with learned potentials"}, "values": {"electron_mass_mₑ": "over 50", "electron_masses_by_direction_mₑ": {"in the ab plane": 38, "along c": "over 50"}, "electron_density_of_states_mass_mₑ": 23, "effective_density_of_conduction_states_at_300_K_per_cm3": 2.7e+21, "conduction_bottom_at": "L", "distance_to_the_next_conduction_band_of_its_spin_eV": 0.0, "distance_to_the_conduction_bottom_of_the_other_spin_eV": 0.77, "hole_mass_mₑ": 22, "hole_masses_by_direction_mₑ": {"in the ab plane": 15, "along c": "over 50"}, "hole_density_of_states_mass_mₑ": 15, "effective_density_of_valence_states_at_300_K_per_cm3": 1.5e+21, "valence_top_at": "near k = (0.33, 0.33, 0.33)", "distance_to_the_next_valence_band_of_its_spin_eV": 0.0, "distance_to_the_valence_top_of_the_other_spin_eV": 2.26}, "ground_state": {"method": "r²SCAN+rVV10", "program": "dft", "energy_above_hull_meV_per_atom": 27, "magnetic_order": "ferromagnetic", "kind_of_order_is_decided_in_this_method": false}, "notes_on_the_results": {"notes": ["Spin–orbit coupling, which is left out, takes much of r²SCAN+rVV10's gap, so the real masses may be far from these, and even several times lighter.", "Electrons, whose edge lies at L: 38.5 mₑ in the ab plane and 200 along c, with a harmonic mean of 53. Their density-of-states mass, that of one band with both spins which would hold as many carriers as all their valleys do, is 22.7 mₑ. Two bands of one spin meet at the edge, to within 5 meV. The other spin's edge lies about 0.77 eV higher.", "Holes, whose edge lies at a point near k = (0.33, 0.33, 0.33): 14.6 mₑ in the ab plane and 790 along c, with a harmonic mean of 21.7. Their density-of-states mass, that of one band with both spins which would hold as many carriers as all their valleys do, is 15.3 mₑ. Two bands of one spin meet at the edge, to within 5 meV. The other spin's edge lies about 2.26 eV lower.", "HSE06 puts the conduction bottom at M, so the electrons' masses may differ from these.", "HSE06 puts the valence top at M, so the holes' masses may differ from these.", "The gap of these bands, 1.09 eV, is well under HSE06's, 3.20, so their edges may be other states than the real ones, or have other shapes.", "A check of the slopes at some points suggests that the interpolation makes the electrons about 9% too heavy.", "The remaining notes are on the crystal's structure and ground state.", "Another structure of this formula, one from the Materials Project in space group P-31m, lies 8 meV per atom below the crystal.", "The magnetic order is undecided, since the lowest states are too close to rank with confidence."], "on_the_method": {"known_error": "We have no test on magnets or on bands as narrow as its electrons' and holes', whose masses depend strongly on the functional, and whose real carriers often hop as small polarons."}}, "run_times": {"this_property": ["r²SCAN+rVV10 single point with band energies, 5 runs (18 atoms, 144 k-points, spin-polarised): from 14 s (bands at 2 k-points) to 1.9 min (bands at 320 k-points) on 16 vCPUs, summing to 3.2 min.", "BoltzTraP2, band interpolation and Boltzmann transport (18 atoms, 12 bands, 24 irreducible k-points): 4 s on 4 vCPUs (Intel Xeon).", "Together these used 51 vCPU-minutes."]}}